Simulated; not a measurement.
{"formula": "K2Zn3S4", "space_group": "Ibam", "property": "effective masses", "method": {"name": "r²SCAN without spin–orbit coupling or phonons, as the bare bands' conductivity masses, averaged over each edge's carriers at 300 K", "program": "The DFT code and BoltzTraP2 26.3.1", "known_error": "In our tests against HSE06 with spin–orbit coupling, r²SCAN's mean masses were 8% off for the electrons of 12 semiconductors and 13% off for the holes of nine, which were mostly too light."}, "notes": ["A carrier's mass is the harmonic mean over directions.", "The distance to the next band is the least at one k-point, among the states within 0.1 eV of the edge.", "Coordinates of k are in the reciprocal axes of the conventional cell.", "The remaining notes are on the crystal's structure and ground state.", "The gap in r²SCAN is typically 20 to 30% too narrow, by our tests."], "values": {"electron_mass_mₑ": 0.29, "electron_masses_by_direction_mₑ": {"along a": 0.28, "along b": 0.29, "along c": 0.3}, "electron_density_of_states_mass_mₑ": 0.28, "effective_density_of_conduction_states_at_300_K_per_cm3": 3.8e+18, "conduction_bottom_at": "Γ", "distance_to_the_next_conduction_band_eV": 0.72, "hole_mass_mₑ": 1.9, "hole_masses_by_direction_mₑ": {"along a": 1.4, "along b": 1.7, "along c": 3.2}, "hole_density_of_states_mass_mₑ": 4.8, "effective_density_of_valence_states_at_300_K_per_cm3": 2.6e+20, "valence_top_at": "zone-boundary point k = (0, 0, 1)", "distance_to_the_next_valence_band_eV": 0.0}, "structure": {"cell": {"a": 5.693, "b": 10.884, "c": 13.232}, "sites": [["K", "8j", 0.2359, 0.3776, 0], ["Zn", "4a", 0, 0, 0.25], ["Zn", "8g", 0, 0.2765, 0.25], ["S", "16k", 0.2233, 0.1319, 0.1472]], "relaxed_in": "r²SCAN", "starting_structure": "a calculated one from the Materials Project"}, "ground_state": {"method": "r²SCAN", "program": "dft", "energy_above_hull_meV_per_atom": 0, "magnetic_order": "none"}, "run_times": {"this_property": ["r²SCAN single point with band energies, 6 runs (18 atoms, 32 k-points): from 11 s (bands at 31 k-points) to 28 s (bands at 320 k-points) on 16 vCPUs (AMD EPYC), summing to 2.0 min.", "BoltzTraP2, band interpolation and Boltzmann transport (18 atoms, 6 bands, 714 irreducible k-points): 13 s on 4 vCPUs (Intel Xeon).", "Together these used 33 vCPU-minutes."]}}